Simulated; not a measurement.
{"film": "amorphous In–Ga oxide (In:Ga = 3:1)", "defect": "one added H", "method": "Plane-wave PAW DFT in VASP 6.6.1, with the potentials In_d, Ga_d_GW, Zn, O and H, at 450 eV, in a periodic amorphous cell of about 72 metal atoms, made self-consistent at the one k-point (¼, ¼, ¼). Each run begins with a rough one in PBEsol, which in a charged cell gives a BRMIX warning, as it starts from neutral atoms. Every run is a single point at a structure that r²SCAN relaxed in our DFT code, in a cell that a learned potential had quenched. A defect's structure is a minimum from a search about one site. It needn't be the lowest there, nor its charge the stable one. The cell has one defect for about 100 O, and a uniform background cancels any charge. Its O are matched to the perfect film's by the least movement, which also names any vacant site, and a distance from the defect is from the nearest of that site and its H. r²SCAN and LAK are meta-GGAs, and HSE06 is a screened hybrid. A quadrupole coupling, as NMR sees it, is C_Q = eQV_zz/h, where V_zz is the largest principal value in size of the electric field gradient at the nucleus, with the atoms at rest and no spin. η is that tensor's asymmetry, from 0 to 1, and near 1 the sign of C_Q means little. Q is 2.85783 for ²H, −25.58 for ¹⁷O, 772 for ¹¹⁵In, 107 for ⁷¹Ga and 122 for ⁶⁷Zn, in mb (Pyykkö, Mol. Phys. 116, 1328, 2018), the last good to 8%. The cores are frozen, so their polarisation is left out. The atoms described are any H, any hydroxyl's O, the nearest metal to any H on metal and, where electrons are trapped, the nearby metal or pair of metals whose spheres gain most s electrons in r²SCAN. Beside an H, those must also match the metals that hold the electrons in our DFT code. If that leaves no O or no metal, the most changed one is added, which is that within 4 Å whose 1s level the defect moves most, up or down. In, Ga and Zn count as bonded to O within 2.65, 2.35 and 2.5 Å, and to H within 2.45, 2.2 and 2.25, and H to O within 1.3.", "film's_making": "The film is modelled by 8 cubic, periodic and stoichiometric cells of 180 atoms, with no surface and no hydrogen of their own. A learned potential cooled each from a melt, at 10 K/ps from 1,900 to 700 K, at no pressure. r²SCAN relaxed the cells to zero pressure, though a cube keeps a shear stress of about 1 GPa, and aged them: it put a vacancy (neutral, and +2) or a proton at each O, or a hydride beside each metal atom, relaxed, undid that and relaxed again, and kept any form that was over 0.04 eV lower with no O–O or metal–metal bond. A wider search can still find lower ones. A sputtered or ALD film isn't made so, and its structure may differ.", "known_errors": "Against PySCF's r²SCAN with all electrons in 11 small molecules, the gradients at In, Ga and Zn were on average 10 to 12% too small with the usual potentials, and 2 to 4% with semicore ones, which free the next s and p shells. With either they were about 4% too small at O, and 3% too large at H. In four cells of amorphous InGaZnO₄, semicore potentials raised In's by 10%, Ga's by 9% and Zn's by 4%. No value here is corrected for that. In five defects' cells with the usual potentials, a cutoff of 600 eV or four k-points moved an element's in r²SCAN by under 1% on average. No larger cell was tried, and no second code has repeated a film.", "lab_check": "Against seven measured couplings of Zn, Ga and O in crystalline oxides and hydroxides, r²SCAN's median miss was 20%, which misses our bar of 15%, LAK's 20% and HSE06's 18%. r²SCAN's were 20 to 26% too small at three Ga, 43% at the one Zn, and up to 17% too large at three O. With semicore potentials, which we tried afterwards, its median miss was 18%. We found none at In or H, or in a film.", "series": "Quadrupole couplings: added H atoms in amorphous In–Ga oxide (In:Ga = 3:1)", "cell": {"name": "cell 2, site 74", "atoms_with_no_defect": "In54 Ga18 O108", "side_Å": 13.36, "film's_density_g/cm³": 6.51}, "charge": "+1", "hydrogen_is": "a hydroxyl", "atoms_within_4_Å_of_the_defect_or_described_below,_by_their_numbers_in_this_cell,_xyz_in_Å": "H 180: 0.00 0.00 0.00; O 102: -0.06 0.70 0.67; O 111: -0.77 -1.29 -1.77; O 86: 0.23 -2.67 0.46; In 37: -0.43 0.25 2.72; O 75: 0.69 1.01 -2.57; Ga 60: 1.58 2.12 1.08; O 93: 2.35 -1.28 -1.03; In 11: -1.42 2.47 0.38; O 175: 2.83 0.68 1.07; O 157: 0.56 3.04 -0.25; In 7: -2.58 -0.34 -1.72; O 90: -3.04 -0.62 0.33; In 13: 1.08 -1.18 -2.69; O 74: -2.22 1.78 -1.50; Ga 65: 2.05 -2.59 0.22; O 125: -2.31 1.56 2.12; In 34: -1.23 -3.17 -0.96; O 131: 0.69 2.18 2.75; O 164: -1.14 -1.66 3.00; Ga 59: 3.72 0.03 -0.48; O 158: 1.52 -0.35 3.49; Ga 61: 2.21 2.01 -2.53", "about_this_form": ["The film doesn't go back once this defect is undone, so its changes include a lasting rearrangement."], "nuclei": [{"nucleus": "²H of atom 180", "is": "a hydroxyl's H", "neighbours_(and_how_many_O_each_metal_has)": "nearest O at 0.972 and 2.32 Å; its O has In at 2.13 Å (6 O), Ga at 2.20 Å (5 O), In at 2.25 Å (5 O)", "C_Q_MHz": {"r²SCAN": 0.279, "LAK": 0.28, "HSE06": 0.28}, "η": {"r²SCAN": 0.01, "LAK": 0.01, "HSE06": 0.01}}, {"nucleus": "¹⁷O of atom 102", "is": "a hydroxyl's O", "neighbours_(and_how_many_O_each_metal_has)": "In at 2.13 Å (6 O), Ga at 2.20 Å (5 O), In at 2.25 Å (5 O); H at 0.972 Å", "from_the_defect_Å": 0.97, "in_the_perfect_film": "In at 2.06 Å (4 O), In at 2.09 Å (6 O), Ga at 2.18 Å (5 O), In at 2.22 Å (5 O)", "moved_from_there_Å": 0.2, "in_the_perfect_film_in_r²SCAN": {"C_Q_MHz": -2.78, "η": 0.66}, "C_Q_MHz": {"r²SCAN": -6.37, "LAK": -6.56, "HSE06": -6.41}, "η": {"r²SCAN": 0.26, "LAK": 0.24, "HSE06": 0.28}}, {"nucleus": "⁷¹Ga of atom 61", "is": "the most changed metal within 4 Å", "neighbours": "O at 1.81, 1.82, 1.85 and 1.91 Å; nearest metal In at 3.05 Å", "from_the_defect_Å": 3.91, "in_the_perfect_film": "O at 1.81, 1.84, 1.86 and 1.91 Å; nearest metal Ga at 3.04 Å", "moved_from_there_Å": 0.13, "in_the_perfect_film_in_r²SCAN": {"C_Q_MHz": 19.9, "η": 0.41}, "C_Q_MHz": {"r²SCAN": 20.2, "LAK": 20.4, "HSE06": 21.1}, "η": {"r²SCAN": 0.51, "LAK": 0.5, "HSE06": 0.51}}], "other_atoms_within_4_Å": {"columns": "the atom (and its neighbours), its distance from the defect in Å, C_Q in MHz in the perfect film in r²SCAN, the same here in r²SCAN, LAK and HSE06, and η here in r²SCAN", "rows": ["O 111 (In3) 2.32 4.36 5.13 4.63 5.42 0.80", "O 86 (In2Ga) 2.72 3.76 4.81 4.46 5.03 0.44", "In 37 (6 O) 2.76 -201 -175 -173 -186 0.63", "O 75 (In2Ga) 2.85 4.41 5.19 4.90 5.34 0.28", "Ga 60 (5 O) 2.86 -6.9 7.4 7.5 7.9 0.60", "O 93 (InGa2) 2.87 5.62 5.64 5.22 5.90 0.14", "In 11 (5 O) 2.88 -282 199 196 207 0.67", "O 175 (InGa3) 3.10 4.48 4.31 4.14 4.35 0.54", "O 157 (InGa2) 3.10 5.33 5.42 5.13 5.63 0.53", "In 7 (5 O, was 4 O) 3.12 -324 -108 -107 -115 1.00", "O 90 (In2Ga) 3.12 5.74 4.73 4.36 4.97 0.90", "In 13 (6 O) 3.12 304 253 251 265 0.50", "O 74 (In4) 3.21 3.41 -2.29 -2.18 -2.37 0.48", "Ga 65 (4 O) 3.31 -11.2 -10.8 -10.8 -11.4 0.80", "O 125 (In3Ga) 3.50 2.54 2.40 2.24 2.52 0.76", "In 34 (5 O) 3.53 -145 100 99 104 0.54", "O 131 (In3Ga) 3.58 -2.44 -2.47 -2.38 -2.56 0.53", "O 164 (In3) 3.62 5.10 4.92 4.45 5.24 0.43", "Ga 59 (5 O) 3.76 -14.5 -12.1 -12.2 -12.6 0.55", "O 158 (In3Ga) 3.83 -2.34 -2.32 -2.24 -2.36 0.82"]}, "run_times": ["r²SCAN ground state, with core levels and field gradients, in VASP, 2 runs (180 to 181 atoms): 679 to 739 s each on 16 vCPUs (AMD EPYC, Intel Xeon).", "LAK ground state, with core levels and field gradients, in VASP (181 atoms): 875 s on 16 vCPUs (Intel Xeon).", "HSE06 ground state, with core levels and field gradients, in VASP (181 atoms): 2,214 s on 16 vCPUs (Intel Xeon)."]}